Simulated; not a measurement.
{"formula": "YIr", "space_group": "Pm-3m", "property": "relaxed structure and ground state", "method": {"name": "PBE", "program": "dft", "in_general": "The crystal is relaxed with density functional theory in a plane-wave PAW code, using PBE, a GGA functional, with spin. DFT starts from a learned potential's guess (PET-MAD or PET-OMat) where that lies near the starting structure, and from the starting structure too where the guess goes far. A few collinear magnetic orders are tried wherever a moment survives, and the relaxation keeps the starting symmetry unless such an order lowers it. All this is at 0 K, for perfectly ordered crystals, without zero-point energy, spin–orbit coupling, a Hubbard U or long-range dispersion forces."}, "values": {"volume_Å3_per_atom": 20.2, "density_g_per_cm3": 11.56, "formation_energy_eV_per_atom": -0.786, "band_gap_eV": 0.0, "magnetic_order": "none"}, "structure": {"cell": {"a": 3.431}, "sites": [["Y", "1a", 0, 0, 0], ["Ir", "1b", 0.5, 0.5, 0.5]], "relaxed_in": "PBE", "starting_structure": "a measured one from the Crystallography Open Database", "before_relaxation": {"space_group": "Pm-3m", "cell": {"a": 3.4}, "sites": [["Y", "1a", 0, 0, 0], ["Ir", "1b", 0.5, 0.5, 0.5]]}}, "measured": ["Measured at an unlisted temperature: a = 3.400 Å (Zeitschrift für Metallkunde 80, 192, 1989; COD 1523282). The relaxed volume is 2.8% larger."], "notes_on_the_results": {"notes": ["Relaxed YIr: space group Pm-3m, 2 atoms in the primitive cell, 20.20 Å³ per atom, 11.56 g/cm³", "Neighbours: Y has 8 Ir at 2.97 Å and 6 Y at 3.43 Å. Ir has 8 Y at 2.97 Å and 6 Ir at 3.43 Å.", "Formation energy: −0.786 eV per atom, from hcp Y (space group P6_3/mmc) and fcc Ir (space group Fm-3m).", "Magnetism: no moments. No lower state came from starting with parallel spins. The first, coarse run had moments, which died in the relaxation.", "Band gap (PBE): none, so it is a metal. The density of states at the Fermi level, averaged over about 0.1 eV, is 0.46 per eV per atom."]}, "run_times": {"this_calculation": ["PBE single point, 4 runs (2 atoms): from 4 s to 7 s (both of those: 1,372 k-points, spin-polarised, light settings) on 4 vCPUs (Intel Xeon), summing to 21 s.", "PBE relaxation, 3 runs (2 atoms): from 10 s (2,916 k-points, spin-polarised, 5 steps) to 12 s (5,324 k-points, 4 steps) on 4 vCPUs (Intel Xeon), summing to 33 s.", "PBE single point with band energies (2 atoms, 1,024 k-points, bands at 190 k-points): 4 s on 4 vCPUs (Intel Xeon).", "Together these used 3.9 vCPU-minutes."]}}